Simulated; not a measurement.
{"formula": "LiSeH·H2O", "space_group": "C2/m", "property": "Bader charges", "method": {"name": "r²SCAN+rVV10, with Bader's analysis of the density", "program": "our DFT code", "known_error": "In our tests on over 100 crystals, our DFT code's and VASP's mean charges of an element differed by 0.01 e in the median, and by about 0.3 e at most, in perchlorates, where our DFT code's match a calculation with all the electrons."}, "notes": ["Sites are numbered by element in the order of the structure's list, and are given only where an element's atoms differ by 0.05 e or more.", "A Bader charge is not an oxidation state: in a salt it's usually smaller, and in an alloy it also counts how the atoms share the space.", "Our own script averages the atoms' charges, and gives any maximum of the density on a bond between two like atoms of a non-metal or metalloid to those atoms.", "The remaining notes are on the crystal's structure and ground state.", "The gap in r²SCAN+rVV10 is typically 20 to 30% too narrow, by our tests."], "values": {"mean_charges_e": {"Li": 0.9, "O": -1.32, "H": 0.36, "Se": -0.67}, "charges_of_unlike_sites_e": {"H1": -0.08, "H2": 0.58}, "mean_basin_volumes_Å3": {"Li": 3.7, "O": 20.7, "H": 4.0, "Se": 38.9}}, "structure": {"cell": {"a": 9.033, "b": 9.227, "c": 3.718, "beta": 103.25}, "sites": [["Li", "4g", 0, 0.1687, 0], ["O", "4h", 0, 0.263, 0.5], ["H", "4i", 0.2906, 0, 0.8236], ["H", "8j", 0.0877, 0.3297, 0.5735], ["Se", "4i", 0.2357, 0, 0.1668]], "relaxed_in": "r²SCAN+rVV10", "starting_structure": "a calculated one, made by putting other elements into a structure from the Materials Project or the Crystallography Open Database and relaxing it with the learned potential PET-OMat"}, "ground_state": {"method": "r²SCAN+rVV10", "program": "our DFT code", "energy_above_hull_meV_per_atom": 0, "magnetic_order": "none"}, "run_times": {"this_property": ["Our DFT code, r²SCAN+rVV10 single point with Bader charges (12 atoms, 256 k-points): 5 s on 16 vCPUs (AMD EPYC)."]}}